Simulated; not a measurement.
{"formula": "RbAlMo2O8", "space_group": "P-3m1", "property": "band gap", "method": {"name": "HSE06, without phonons or spin–orbit coupling, but for the values that name the coupling", "program": "dft"}, "structure": {"cell": {"a": 5.567, "c": 7.469}, "sites": [["Rb", "1a", 0, 0, 0], ["Al", "1b", 0, 0, 0.5], ["Mo", "2d", "1/3", "2/3", 0.2776], ["O", "2d", "1/3", "2/3", 0.047], ["O", "6i", 0.1581, 0.8419, 0.3511]], "relaxed_in": "r²SCAN", "starting_structure": "a calculated one from the Materials Project"}, "values": {"band_gap_eV": 5.43, "gap_type": "direct", "valence_top_at": "Γ", "conduction_bottom_at": "Γ", "least_direct_gap_eV": 5.43, "band_gap_with_spin_orbit_eV": 5.43}, "ground_state": {"method": "r²SCAN", "program": "dft", "energy_above_hull_meV_per_atom": 0, "band_gap_eV": 4.36, "magnetic_order": "none"}, "notes_on_the_results": {"notes": ["Spin–orbit coupling doesn't change the gap in r²SCAN on this structure, and so is taken not to change HSE06's."], "on_the_method": {"known_error": "In our tests on 35 oxides of early transition metals to which it gave over 4 eV, HSE06's gap was always wider than the measured one, mostly an edge of absorption, by 1.0 eV on average."}}, "run_times": {"this_property": ["HSE06 single point with band energies (12 atoms, 36 k-points, bands at 4 k-points): 12 s on 16 vCPUs (AMD EPYC).", "r²SCAN+SOC single point with band energies (12 atoms, 48 k-points, with a search for the band edges over many further k-points): 6 s on 16 vCPUs (AMD EPYC).", "Together these used 4.8 vCPU-minutes.", "Of these, the runs added for a study of the band edges with spin–orbit coupling (methods run: r²SCAN+SOC) used 96 vCPU-seconds.", "A calculation may also rest on runs that weren't added for it."]}}